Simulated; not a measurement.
{"formula": "SrRuOsP2", "space_group": "I-4m2", "property": "Bader charges", "method": {"name": "r²SCAN, with Bader's analysis of the density", "program": "our DFT code", "known_error": "In our tests on over 100 crystals, our DFT code's and VASP's mean charges of an element differed by 0.01 e in the median, and by about 0.3 e at most, in perchlorates, where our DFT code's match a calculation with all the electrons."}, "notes": ["A Bader charge is not an oxidation state: in a salt it's usually smaller, and in an alloy it also counts how the atoms share the space.", "Our own script averages the atoms' charges, and gives any maximum of the density on a bond between two like atoms of a non-metal or metalloid to those atoms.", "Electrons between the atoms, as in an electride, count as an atom's unless the density has a maximum there.", "The values leave out spin–orbit coupling."], "values": {"mean_charges_e": {"Sr": 1.45, "Ru": -0.14, "Os": -0.31, "P": -0.5}, "mean_basin_volumes_Å3": {"Sr": 18.5, "Ru": 16.9, "Os": 19.2, "P": 19.1}}, "structure": {"cell": {"a": 4.045, "c": 11.337}, "sites": [["Sr", "2a", 0, 0, 0], ["Ru", "2c", 0, 0.5, 0.25], ["Os", "2d", 0, 0.5, 0.75], ["P", "4e", 0, 0, 0.35]], "relaxed_in": "r²SCAN", "starting_structure": "a calculated one from the Alexandria database"}, "ground_state": {"method": "r²SCAN", "program": "our DFT code", "energy_above_hull_meV_per_atom": 0, "magnetic_order": "none"}, "run_times": {"this_property": ["Our DFT code, r²SCAN single point with Bader charges (5 atoms, 864 k-points): 33 s on 4 vCPUs (Intel Xeon)."]}}